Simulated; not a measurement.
{"formula": "Cu3CrS4", "space_group": "P-43m", "property": "optical response and colour of a metal", "method": {"name": "r²SCAN", "program": "dft", "known_error": "In our tests on 21 metals, its reflectance near 633 nm missed the measured one by 4 percentage points in the median, but by 19 to 28 in copper, TiN and AuAl₂, and in an earlier test by 38 in VN."}, "notes": ["The spectrum is that of independent particles, without local fields or spin–orbit coupling. The free electrons' damping isn't calculated, but taken as 0.1 eV. The transitions between bands are smeared by 0.1 eV, and their lifetimes, which would smooth peaks and dips, are left out.", "A reflectance is a flat surface's at normal incidence, and the colour is that of its mirror reflection in daylight. They and ε are means over polarisations. The film is free-standing and has that mean ε, and the sunlight is AM1.5G. The sphere is far smaller than the wavelength, and a value for a range is a mean over photon energy.", "r²SCAN puts the filled d bands of Cu too high, so any transitions from them begin too low, in a true metal by some tenths of an eV. These are the figures of the magnetic order that is given, and can change much with that order. The plasma energy and colour can be far off if the moments are false.", "The lowest plasmon is taken as the first energy at which ε₁ rises through zero with an ε₂ under 2, or under 5 if that zero is sharp. The strongest peak of energy loss can lie far higher.", "The remaining notes are on the crystal's structure and ground state.", "Without a U, r²SCAN can turn an insulating sulfide or selenide with moments into a metal, as r²SCAN did GaV₄S₈ in our tests, though most such metals had no gap in HSE06 either.", "r²SCAN can give a metal moments that are too large, or that the real one lacks, and can choose the wrong order."], "structure": {"cell": {"a": 5.382}, "sites": [["Cu", "3c", 0, 0.5, 0.5], ["Cr", "1b", 0.5, 0.5, 0.5], ["S", "4e", 0.2655, 0.2655, 0.2655]], "relaxed_in": "r²SCAN", "starting_structure": "a calculated one, made by putting other elements into a structure from the Materials Project or the Crystallography Open Database and relaxing it with the learned potential PET-OMat"}, "values": {"unscreened_plasma_energy_of_free_electrons_eV": 1.51, "lowest_plasmon_eV": 0.51, "interband_onset_eV": null, "width_of_clear_window_above_plasmon_eV": 0.12, "reflectance_percent": {"450 nm": 36, "550 nm": 32, "633 nm": 28, "650 nm": 28}, "permittivity_at_633_nm": {"ε1": 9.0, "ε2": 4.4}, "interband_ε2": {"0.5 eV": 0.28, "0.75 eV": 3.5, "1 eV": 4.4, "1.25 eV": 1.5, "1.5 eV": 1.4, "2 eV": 4.3, "3 eV": 5.8, "5 eV": 3.3}, "colour_CIELAB": {"L*": 64, "a*": -7, "b*": -4, "C*": 8}, "sunlight_absorbed_by_an_opaque_piece_percent": 73, "daylight_through_a_10_nm_film_percent": 50, "absorption_of_a_small_sphere_in_water_um2_per_um3": {"400 to 700 nm": 13, "700 to 1350 nm": 3.1}, "mean_interband_ε2_from_800_to_2500_nm": 2.5}, "ground_state": {"method": "r²SCAN", "program": "dft", "energy_above_hull_meV_per_atom": 46, "magnetic_order": "ferromagnetic"}, "notes_on_the_results": {"notes": ["With the transitions between bands, the lowest plasmon lies at 0.51 eV, where the mean ε₁ rises through zero and ε₂, with the free electrons' part, is 1.9.", "Up to 8 eV, the mean ε₂ of the transitions between bands has local peaks of 5.8 at 0.9 eV, 12 at 2.6 eV and 6.4 at 6.5 eV. It is already over 1 at 0.3 eV, the lowest energy that is looked at, so no onset is given. But it falls under 1 higher up. Counting only energies below 5 eV, it stays there longest from 0.42 eV, and that stretch ends at 0.63 eV. It stays under 1 from the plasmon up to 0.63 eV, which is a clear window of 0.12 eV.", "Between 0.5 and 5 eV, a small sphere of it in water absorbs with its most prominent peak at 3.56 eV, where its cross-section for each volume is 34 μm² per μm³ and ε is 2.1 + 5.1i. The sphere's plasmon needs ε₁ near −3.5 and a small ε₂."]}, "run_times": {"this_property": ["r²SCAN single point with independent-particle optics (8 atoms, 9×9×9 k-mesh, 51 empty bands, spin-polarised): 7.8 min on 4 vCPUs (AMD EPYC)."]}}